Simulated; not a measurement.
{"formula": "BaCoCm2O5", "space_group": "Immm", "property": "magnetic ground state among collinear orders", "method": {"name": "r²SCAN+U (U = 2.3 eV on Co)", "program": "dft", "known_error": "On oxides and halides with a U in our tests, it told rightly whether a magnet has a net moment or is an antiferromagnet in 158 of 184, missed measured ordered moments by 0.3 μB on average, and gave an order to 10 of 11 that really have none."}, "notes": ["The moments are spins alone, and a site's is that within a sphere whose radius is about 0.4 of its atom's shortest bond.", "A label such as O2 counts that element's sites, in the structure's order.", "The values with spin–orbit coupling rest on a further run, with no atom moved and the spins started along c. All the others leave it out.", "Nearly all the compounds of Cm from which the hull is built are copies of like elements' compounds, so a missing competing phase is likelier than usual.", "The fillings of the 5f orbitals in these states weren't compared, so some of the difference between them may not be a coupling of the spins.", "In our tests on oxides, the gap in r²SCAN with a U missed measured ones by 0.5 eV on average, and was about as often too wide as too narrow."], "caution": "Some of these results are doubtful; see the notes after them.", "values": {"magnetic_order": "antiferromagnetic", "kind_of_order_is_decided_in_this_method": true, "net_moment_μB_per_formula_unit": 0.0, "site_moments_μB": {"Co": [2.47, -2.47], "Cm": [6.35, -6.35], "O2": [0.04, -0.04]}, "with_spin_orbit": {"sizes_of_spin_moments_μB": {"Co": 2.47, "Cm": 6.17}}, "without_it_on_the_same_k_points": {"sizes_of_spin_moments_μB": {"Co": 2.47, "Cm": 6.35}}, "list_of_orders": [{"order": "the ground state's order (spins opposed in half of the Cm–Co pairs at 3.07 Å, half of the Cm–Cm pairs at 3.68 Å, all of the Co–Co pairs at 3.82 Å, none of the Cm–Co pairs at 4.57 Å and all of the Cm–Cm pairs at 4.81 Å)", "energy_meV_per_magnetic_atom": -29}, {"order": "spins opposed in half of the Cm–Co pairs at 3.07 Å, half of the Cm–Cm pairs at 3.68 Å, all of the Co–Co pairs at 3.82 Å, half of the Cm–Co pairs at 4.57 Å and all of the Cm–Cm pairs at 4.81 Å", "energy_meV_per_magnetic_atom": -27}, {"order": "spins opposed in half of the Cm–Co pairs at 3.07 Å, half of the Cm–Cm pairs at 3.68 Å, all of the Co–Co pairs at 3.82 Å, half of the Cm–Co pairs at 4.57 Å and none of the Cm–Cm pairs at 4.81 Å", "energy_meV_per_magnetic_atom": -26}, {"order": "spins opposed in half of the Cm–Co pairs at 3.07 Å, half of the Cm–Cm pairs at 3.68 Å, all of the Co–Co pairs at 3.82 Å, all of the Cm–Co pairs at 4.57 Å and all of the Cm–Cm pairs at 4.81 Å", "energy_meV_per_magnetic_atom": -25}, {"order": "parallel spins", "energy_meV_per_magnetic_atom": 0}, {"order": "Cm opposed to Co (spins opposed in all of the Cm–Co pairs at 3.07 Å, none of the Cm–Cm pairs at 3.68 Å, none of the Co–Co pairs at 3.82 Å, all of the Cm–Co pairs at 4.57 Å and none of the Cm–Cm pairs at 4.81 Å)", "energy_meV_per_magnetic_atom": 4.0}]}, "structure": {"cell": {"a": 3.808, "b": 5.908, "c": 11.769}, "sites": [["Ba", "2a", 0, 0, 0], ["Co", "2c", 0.5, 0.5, 0], ["Cm", "4j", 0.5, 0, 0.2958], ["O", "2d", 0.5, 0, 0.5], ["O", "8l", 0, 0.2421, 0.3536]], "relaxed_in": "r²SCAN+U (U = 2.3 eV on Co)", "starting_structure": "a guess, made by putting other elements into another crystal's structure, with its cell estimated from like compounds, by learned potentials and a fit to DFT's volumes"}, "ground_state": {"method": "r²SCAN+U", "program": "dft", "energy_above_hull_meV_per_atom": 0}, "notes_on_the_results": {"notes": ["By their coarse meshes of k-points, the list's energies can be several meV off.", "Spins are opposed in half of the Cm–Co pairs at 3.07 Å and in half of the Cm–Cm pairs at 3.68 Å. The spins form (101) layers 1.1 to 1.5 Å apart, three up and three down. The pairs that O bridges at over 140° are Co–O–Co at 3.81 Å (180°), all opposed; Cm–O–Co at 4.57 Å (179°), all parallel; and Cm–O–Cm at 4.81 Å (180°), all opposed.", "This is the lowest state found from 11 collinear starts. The list's distances and energies, per Co or Cm atom, are from rougher runs with fewer k-points, on the structure relaxed from parallel spins. With the two compared states relaxed and with the full k-points, this state lies 29 meV per Co or Cm atom below parallel spins. The list leaves out further states, from −14.1 up.", "The electrons with a U may settle in several states, and this is the lowest that a search found in this cell."]}}